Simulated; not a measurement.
{"formula": "MgTiRhGa", "space_group": "F-43m", "property": "Pockels effect", "method": {"name": "r²SCAN perturbation theory for χ⁽²⁾, the Raman tensors, the Born charges and the vibrations at Γ, in a clamped cell at 0 K and at low optical frequency", "program": "The DFT code, with our own scripts for combining those by Veithen, Gonze and Ghosez's formula", "known_error": "In our tests on three crystals whose gaps in r²SCAN are under 1.5 eV, CdSe's r was 0.9 times the measured one, GaAs's 1.4 times, and CuCl's had the wrong sign."}, "notes": ["r is in Voigt's notation, with x, y and z along a, b and c. Symmetry gives the entries that aren't listed, and all change sign in the inverted crystal.", "Each largest value is over all polarisations of the light and directions of the field. The field's sense, which isn't given, is the one that makes r positive, and its parts' signs follow that.", "A field E changes the refractive index n by −n³rE/2.", "A direction in square brackets is a lattice vector's.", "The remaining notes are on the crystal's structure and ground state.", "In an intermetallic compound, boride, carbide or silicide of a transition metal, the gap in r²SCAN can be too wide as well as too narrow."], "structure": {"cell": {"a": 6.202}, "sites": [["Mg", "4a", 0, 0, 0], ["Ti", "4c", 0.25, 0.25, 0.25], ["Rh", "4b", 0.5, 0.5, 0.5], ["Ga", "4d", 0.75, 0.75, 0.75]], "relaxed_in": "r²SCAN", "starting_structure": "a calculated one from the Open Quantum Materials Database"}, "values": {"largest_r_pm_per_V": 0.94, "largest_n3r_pm_per_V": 94.0, "largest_n3r_over_the_permittivity_along_the_field_pm_per_V": 2.47, "of_the_largest_r": {"light_polarised": "along [111]", "field": "along [111]", "electrons_part_pm_per_V": 0.28, "ions_part_pm_per_V": 0.66, "clamped_permittivity_along_the_field": 38.1, "vibrations_that_give_most": [{"frequency_cm-1": 209, "part_pm_per_V": 0.68, "kinetic_energy": "54% on Ti, 27% on Ga and 13% on Mg"}]}, "r_pm_per_V": {"r41": -0.81}, "electrons_parts_pm_per_V": {"r41": -0.25}, "ions_parts_pm_per_V": {"r41": -0.57}, "refractive_index": 4.642}, "ground_state": {"method": "r²SCAN", "program": "dft", "energy_above_hull_meV_per_atom": 65, "magnetic_order": "none"}, "notes_on_the_results": {"notes": ["The electrons' response keeps r²SCAN's own gap, which is about 0.9 eV on its k-mesh, though a mesh can miss the band edges. The cell is clamped, as above its acoustic resonances, so the part that a piezoelectric strain adds is left out.", "The product n³r is largest for about the same light and field as r.", "The ratio of n³r to the clamped permittivity along the field is largest for about the same light and field as r."]}, "run_times": {"this_property": ["r²SCAN DFPT Raman tensors and χ⁽²⁾ with their ground state (4 atoms, 6×6×6 k-mesh, 8×8×8 k-mesh for the density and further k-points of its own for the field's response): 24 s on 16 vCPUs (Intel Xeon).", "r²SCAN DFPT Γ-point phonons, permittivity and Born charges with their ground state (4 atoms, 7×7×7 k-mesh, further k-points of its own for the field's response): 22 s on 4 vCPUs (Intel Xeon).", "Together these used 7.9 vCPU-minutes."]}}